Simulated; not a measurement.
{"formula": "Cr2SiO4", "space_group": "Fddd", "property": "magnetocrystalline anisotropy and orbital moments", "method": {"name": "r²SCAN with spin–orbit coupling, in the projected form, by second variation, without the spins' canting", "program": "dft", "known_error": "Our tests hardly cover such a crystal, and so don't give its error. r²SCAN has no unique form for spins that can tilt. On 60 random magnets with small cells, in the DFT code but with older PAW data and coarser k-meshes, the spin–orbit part in its multicollinear form, which we trust less, differed from the projected form's by a median of 21%, and had the other sign for 6."}, "notes": ["Spin–orbit coupling is added to the collinear state by second variation. In r²SCAN the spin moments within atomic spheres are Cr ±2.94 μB. This calculation leaves out the U, so its moments and gap differ from the ground state's. Without spin–orbit coupling, and on a rough k-mesh, the gap is about 2.3 eV.", "None of the insulators with first-row d³ or high-spin d⁵ ions that we set against measurement had a measured anisotropy over 0.3 meV per magnetic atom. Where the calculated one was larger, PBE and r²SCAN have differed by as much as a factor of two or three.", "The anisotropy is for 0 K, and includes the dipolar energy. We haven't tested the orbital moments against measurements.", "The remaining notes are on the crystal's structure and ground state.", "In our tests on oxides, the gap in r²SCAN with a U missed measured ones by 0.5 eV on average, and was about as often too wide as too narrow.", "r²SCAN+U can choose the wrong magnetic order, or give one to a crystal that really has none."], "caution": "Some of these results are doubtful; see the notes after them.", "structure": {"origin_choice": 2, "cell": {"a": 5.686, "b": 9.687, "c": 11.179}, "sites": [["Cr", "16f", 0.125, 0.4827, 0.125], ["Si", "8a", 0.125, 0.125, 0.125], ["O", "32h", 0.0434, 0.2706, 0.4509]], "relaxed_in": "r²SCAN+U (U = 1 eV on Cr)", "starting_structure": "a measured one from the Crystallography Open Database"}, "values": {"anisotropy_constant_MJ_per_m3": 1.22, "anisotropy_energy_meV_per_magnetic_atom": 0.29, "easy_axis": "b", "hard_axis": "c", "direction_is_clear_of_the_known_error": null, "orbital_moments_μB": {"spins along b": {"Cr": -0.031}, "spins along a": {"Cr": -0.012}}}, "ground_state": {"method": "r²SCAN+U", "program": "dft", "energy_above_hull_meV_per_atom": 90, "magnetic_order": "antiferromagnetic"}, "notes_on_the_results": {"notes": ["In the calculated order, spins are opposed in all of the Cr–Cr pairs at 2.76 Å and in all at 3.15 Å. The real crystal's pattern can be another.", "These values may be far off, even in sign, since it is an insulator whose Cr has 4 of one spin's d orbitals, and none of the other's, over 80% full.", "The easiest direction comes out as b. Spins along a cost 0.292 meV per magnetic atom more, and along c, the hardest, 0.323. The barrier between the first two is K = 1.22 MJ/m³. In our tests on insulators semilocal functionals have missed by as much as this K, so which direction is easiest is in some doubt.", "In meV per magnetic atom, the energy along a less that along b is made of +0.309 from spin–orbit coupling in second variation and −0.017 from the dipolar fields between the atoms (without a sample's shape). Half the change in each element's spin–orbit energy is Cr +0.312, Si +0.000, O −0.001. That splits what two elements cause together equally between them, and would add up to the first part if second order were exact.", "Orbital moments are means over a site's atoms, projected on orthogonalised (Löwdin) atomic orbitals, in second variation, and positive where parallel to the atom's spin.", "The dipolar part is summed over the spin density of the run without spin–orbit coupling. It leaves out each atom's field on itself, taking an atom to be all the points that lie nearest to it. With touching spheres as the atoms, it would be +0.004 meV per magnetic atom, in place of −0.017.", "In its projected form, r²SCAN sees the spin density only along the direction that is being tested, so a tilt of the spins away from that direction has no exchange field. Symmetry lets the spins cant when they lie along some of these directions. The projected form leaves out the energy of that canting, which can exceed the whole anisotropy, and reverse its sign. Second variation in the multicollinear form, which includes canting but can also give an ion a false anisotropy, above all one of spin ½, would make the whole energy along a less that along b +0.231 meV per magnetic atom, in place of +0.292.", "The finest k-mesh has 504 points, with a smearing of 0.05 eV. The directions are compared by their free energies at that smearing. The PAW data and the cutoff, of 594 eV, are the defaults of the DFT code.", "The remaining notes are on the crystal's structure and ground state.", "The lowest calculated mixture of competing phases rests on the fitted energy of Cr, with which that metal's compounds are usually off by 0.1 eV for each of its atoms, and seldom by over 0.3. Alloys and other metal-rich compounds of Cr are left out in r²SCAN+U, and one of them might lower the mixture."]}, "run_times": {"this_property": ["r²SCAN single point (14 atoms, 63 k-points, spin-polarised): 42 s on 4 vCPUs (Intel Xeon).", "NumPy and SciPy, dipolar sum over the spin density: 20 s on 4 vCPUs (Intel Xeon).", "r²SCAN single point with force-theorem magnetic anisotropy, continued from the converged state, 2 runs (14 atoms, 63 k-points, 504-point k-mesh for the non-self-consistent bands, spin-polarised): 5.7 to 7.4 min each on 4 vCPUs (Intel Xeon).", "Together these used 56 vCPU-minutes."]}}